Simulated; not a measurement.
{"formula": "C28H32N6", "space_group": "P-1", "property": "electric field gradients and quadrupole couplings", "method": {"name": "r²SCAN+rVV10", "program": "dft", "known_error": "In our tests on 74 crystals, 83 quadrupole couplings of various elements lay typically 10% from the measured ones, and within 25% four times in five, though small ones can be far off."}, "notes": ["The gradients are for atoms at rest. Vzz is the tensor's principal value of largest size. A coupling is the size of eQVzz/h, for the isotope's tabulated quadrupole moment Q (Stone, IAEA, INDC(NDS)-0833, 2021). A site's number counts its element's sites in the structure's order.", "Our tests had no ²H, and no ¹⁴N in a molecule. Where water or a CH₃, NH₃ or NH₄ group turns, a measured coupling is an average, and can be far smaller.", "The remaining notes are on the crystal's structure and ground state.", "In a crystal of molecules, the gap in r²SCAN+rVV10 was typically 35 to 45% narrower than by G₀W₀ in our tests."], "caution": "Some of these results are doubtful; see the notes after them.", "structure": {"cell": {"a": 6.132, "b": 9.138, "c": 11.513, "alpha": 101.73, "beta": 94.87, "gamma": 108.15}, "sites": [["C", "2i", 0.0029, 0.447, 0.1356], ["C", "2i", 0.0267, 0.9008, 0.7384], ["C", "2i", 0.0455, 0.1043, 0.6472], ["C", "2i", 0.0592, 0.333, 0.057], ["C", "2i", 0.1245, 0.5059, 0.4928], ["C", "2i", 0.1184, 0.7869, 0.0248], ["C", "2i", 0.1919, 0.2409, 0.6029], ["C", "2i", 0.1942, 0.9287, 0.3608], ["C", "2i", 0.2119, 0.1396, 0.2649], ["C", "2i", 0.2288, 0.5607, 0.8714], ["C", "2i", 0.2722, 0.5198, 0.61], ["C", "2i", 0.2949, 0.4338, 0.7921], ["C", "2i", 0.3251, 0.0525, 0.3167], ["C", "2i", 0.3441, 0.7859, 0.0252], ["H", "2i", 0.0822, 0.8791, 0.0873], ["H", "2i", 0.1209, 0.8357, 0.7786], ["H", "2i", 0.1239, 0.4042, 0.4231], ["H", "2i", 0.134, 0.5434, 0.2011], ["H", "2i", 0.1279, 0.2238, 0.5078], ["H", "2i", 0.2064, 0.6105, 0.4594], ["H", "2i", 0.2383, 0.3366, 0.0577], ["H", "2i", 0.2464, 0.3278, 0.8279], ["H", "2i", 0.2752, 0.8567, 0.4006], ["H", "2i", 0.283, 0.63, 0.673], ["H", "2i", 0.3052, 0.2348, 0.2263], ["H", "2i", 0.3722, 0.2402, 0.61], ["H", "2i", 0.4522, 0.5306, 0.5957], ["H", "2i", 0.4857, 0.4733, 0.798], ["H", "2i", 0.4875, 0.8767, 0.0885], ["H", "2i", 0.5108, 0.0767, 0.321], ["N", "2i", 0.1545, 0.0195, 0.6955], ["N", "2i", 0.1775, 0.3911, 0.6685], ["N", "2i", 0.3998, 0.6755, 0.95]], "relaxed_in": "r²SCAN+rVV10", "starting_structure": "a measured one from the Crystallography Open Database"}, "values": {"sites": {"C1": {"Vzz_1e21_V_per_m2": 2.81, "asymmetry": 0.15}, "C2": {"Vzz_1e21_V_per_m2": 2.98, "asymmetry": 0.55}, "C3": {"Vzz_1e21_V_per_m2": 2.98, "asymmetry": 0.45}, "C4": {"Vzz_1e21_V_per_m2": 4.05, "asymmetry": 0.1}, "C5": {"Vzz_1e21_V_per_m2": -0.4, "asymmetry": 0.97}, "C6": {"Vzz_1e21_V_per_m2": 2.91, "asymmetry": 0.14}, "C7": {"Vzz_1e21_V_per_m2": 1.87, "asymmetry": 0.65}, "C8": {"Vzz_1e21_V_per_m2": 2.89, "asymmetry": 0.16}, "C9": {"Vzz_1e21_V_per_m2": 2.94, "asymmetry": 0.09}, "C10": {"Vzz_1e21_V_per_m2": 2.95, "asymmetry": 0.45}, "C11": {"Vzz_1e21_V_per_m2": 2.08, "asymmetry": 0.15}, "C12": {"Vzz_1e21_V_per_m2": 1.9, "asymmetry": 0.54}, "C13": {"Vzz_1e21_V_per_m2": 3.83, "asymmetry": 0.01}, "C14": {"Vzz_1e21_V_per_m2": 3.05, "asymmetry": 0.59}, "H1": {"Vzz_1e21_V_per_m2": 2.89, "asymmetry": 0.06, "isotope": "2H", "quadrupole_coupling_size_MHz": 0.2, "highest_NQR_line_MHz": 0.153}, "H2": {"Vzz_1e21_V_per_m2": 2.79, "asymmetry": 0.07, "isotope": "2H", "quadrupole_coupling_size_MHz": 0.193, "highest_NQR_line_MHz": 0.148}, "H3": {"Vzz_1e21_V_per_m2": 2.71, "asymmetry": 0.03, "isotope": "2H", "quadrupole_coupling_size_MHz": 0.187, "highest_NQR_line_MHz": 0.142}, "H4": {"Vzz_1e21_V_per_m2": 2.88, "asymmetry": 0.06, "isotope": "2H", "quadrupole_coupling_size_MHz": 0.199, "highest_NQR_line_MHz": 0.152}, "H5": {"Vzz_1e21_V_per_m2": 2.71, "asymmetry": 0.05, "isotope": "2H", "quadrupole_coupling_size_MHz": 0.187, "highest_NQR_line_MHz": 0.143}, "H6": {"Vzz_1e21_V_per_m2": 2.77, "asymmetry": 0.01, "isotope": "2H", "quadrupole_coupling_size_MHz": 0.191, "highest_NQR_line_MHz": 0.144}, "H7": {"Vzz_1e21_V_per_m2": 2.55, "asymmetry": 0.05, "isotope": "2H", "quadrupole_coupling_size_MHz": 0.176, "highest_NQR_line_MHz": 0.134}, "H8": {"Vzz_1e21_V_per_m2": 2.67, "asymmetry": 0.06, "isotope": "2H", "quadrupole_coupling_size_MHz": 0.184, "highest_NQR_line_MHz": 0.141}, "H9": {"Vzz_1e21_V_per_m2": 2.9, "asymmetry": 0.06, "isotope": "2H", "quadrupole_coupling_size_MHz": 0.2, "highest_NQR_line_MHz": 0.153}, "H10": {"Vzz_1e21_V_per_m2": 2.69, "asymmetry": 0.06, "isotope": "2H", "quadrupole_coupling_size_MHz": 0.186, "highest_NQR_line_MHz": 0.142}, "H11": {"Vzz_1e21_V_per_m2": 2.87, "asymmetry": 0.06, "isotope": "2H", "quadrupole_coupling_size_MHz": 0.198, "highest_NQR_line_MHz": 0.152}, "H12": {"Vzz_1e21_V_per_m2": 2.56, "asymmetry": 0.05, "isotope": "2H", "quadrupole_coupling_size_MHz": 0.177, "highest_NQR_line_MHz": 0.135}, "H13": {"Vzz_1e21_V_per_m2": 2.54, "asymmetry": 0.05, "isotope": "2H", "quadrupole_coupling_size_MHz": 0.176, "highest_NQR_line_MHz": 0.134}, "H14": {"Vzz_1e21_V_per_m2": 2.59, "asymmetry": 0.05, "isotope": "2H", "quadrupole_coupling_size_MHz": 0.179, "highest_NQR_line_MHz": 0.136}, "H15": {"Vzz_1e21_V_per_m2": 2.78, "asymmetry": 0.08, "isotope": "2H", "quadrupole_coupling_size_MHz": 0.192, "highest_NQR_line_MHz": 0.148}, "H16": {"Vzz_1e21_V_per_m2": 2.78, "asymmetry": 0.04, "isotope": "2H", "quadrupole_coupling_size_MHz": 0.192, "highest_NQR_line_MHz": 0.146}, "N1": {"Vzz_1e21_V_per_m2": -9.74, "asymmetry": 0.32, "Vzz_axis": "at 58° to its shortest bond (to C)", "isotope": "14N", "quadrupole_coupling_size_MHz": 4.81, "highest_NQR_line_MHz": 4.0}, "N2": {"Vzz_1e21_V_per_m2": -11.6, "asymmetry": 0.04, "Vzz_axis": "at 72° to its shortest bond (to C)", "isotope": "14N", "quadrupole_coupling_size_MHz": 5.71, "highest_NQR_line_MHz": 4.35}, "N3": {"Vzz_1e21_V_per_m2": -9.61, "asymmetry": 0.29, "Vzz_axis": "along a", "isotope": "14N", "quadrupole_coupling_size_MHz": 4.75, "highest_NQR_line_MHz": 3.9}}}, "ground_state": {"method": "r²SCAN+rVV10", "program": "dft", "energy_above_hull_meV_per_atom": 179, "magnetic_order": "none"}, "notes_on_the_results": {"notes": ["By Löwdin's projections, N1's p orbital along the axis of Vzz holds 1.62 electrons, and the two across it 1.14 each on average; N2's p orbital along the axis of Vzz holds 1.69 electrons, and the two across it 1.12 each on average; N3's p orbital along the axis of Vzz holds 1.61 electrons, and the two across it 1.15 each on average. These counts move charge from anions to cations, so they compare only between sites with like neighbours, and to about 0.03 electron. In our tests such counts followed large changes of a gradient, but not always those of about 10%.", "Where the asymmetry is near 1, Vzz's sign and axis say little."]}, "run_times": {"this_property": ["r²SCAN+rVV10 single point with electric field gradients (66 atoms, 72 k-points): 23 s on 16 vCPUs (AMD EPYC).", "r²SCAN+rVV10 single point (66 atoms, 72 k-points): 42 s on 16 vCPUs (AMD EPYC).", "Together these used 17 vCPU-minutes."]}}